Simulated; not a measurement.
{"formula": "Mg6Rh5Ag", "space_group": "Cmmm", "property": "orbital make-up of the electronic states", "method": {"name": "r²SCAN, with Löwdin's projections of the states", "program": "our DFT code", "known_error": "In our tests on 61 crystals, our DFT code and VASP agreed within 0.05 eV on a centre and 1 point on a share nine times in ten, but another choice of orbitals often changes a share by 10 to 60% of itself, and typically moves a centre by 0.1 eV, or by 0.3 for an early metal's d and 0.7 for a metal's p."}, "notes": ["Our DFT code projects the states on free atoms' orbitals, made orthogonal by Löwdin's method, and our own script averages over energy, so counts and shares are approximate.", "A shell's centre is the mean energy of the middle 80% of its filled states, over all its element's atoms, and its marks are the means around their 10% and 90% points. Its count includes its share of the bonds, so a formally empty shell has one too.", "Energies are from the Fermi level, and states are counted down to −12 eV. A shell may have gaps between its marks, so its centre is a mean and needn't be a level. Weight in a distant band can pull a mark far out, and the centre too.", "Densities of states are of both spins, and are converged to about 5%, except beside narrow peaks and in dips. Those at the Fermi level are averaged over about 0.1 eV, so beside a steep edge they take in its tail."], "caution": "Some of these results are doubtful; see the notes after them.", "structure": {"cell": {"a": 4.393, "b": 13.183, "c": 6.273}, "sites": [["Mg", "4k", 0, 0, 0.2388], ["Mg", "8n", 0, 0.3287, 0.2447], ["Rh", "2b", 0.5, 0, 0], ["Rh", "4i", 0, 0.1649, 0], ["Rh", "4j", 0, 0.1632, 0.5], ["Ag", "2c", 0.5, 0, 0.5]], "relaxed_in": "r²SCAN", "starting_structure": "a calculated one from the Alexandria database"}, "values": {"filled_shells": {"Rh 4d": {"electrons_per_atom": 8.9, "centre_eV": -1.71, "lower_mark_eV": -3.2, "upper_mark_eV": -0.6}, "Ag 4d": {"electrons_per_atom": 9.9, "centre_eV": -5.34, "lower_mark_eV": -5.6, "upper_mark_eV": -4.2}}, "states_at_the_fermi_level_per_eV_per_atom": 0.39, "mean_states_per_eV_per_atom_in_ranges_from_the_fermi_level": {"−1.5 to 0 eV": 1.31, "−0.3 to 0 eV": 0.49, "0 to 0.3 eV": 0.32, "0 to 1.5 eV": 0.25}, "shares_at_the_fermi_level_percent": {"Rh 4d": 59, "Ag 4d": 1, "the rest": 40}, "states_at_the_fermi_level_per_eV_per_atom_of_its_element": {"Rh 4d": 0.55, "Ag 4d": 0.042}}, "ground_state": {"method": "r²SCAN", "program": "our DFT code", "energy_above_hull_meV_per_atom": 0, "magnetic_order": "none"}, "notes_on_the_results": {"notes": ["Within 1.5 eV of the Fermi level the density of states, per eV and atom and averaged over about 0.1 eV, is highest (2.04) at −1.05 eV. It stays above half of that from −1.73 to −0.48 eV, which reaches beyond those 1.5 eV. Within 1.5 eV of the Fermi level it is lowest (0.17) at +0.80 eV.", "The rest of the states lies in shells that aren't named, such as most elements' outer s, or in no orbital, as between the atoms. At the Fermi level it is so large that the named shells are a poor description. Most metals' empty p shells aren't projected on, so their neighbours' counts and shares take in part of that weight."]}, "run_times": {"this_property": ["Our DFT code, r²SCAN single point with density of states (12 atoms, 486 k-points, 2,816-point k-mesh for the density of states): 38 s on 16 vCPUs (AMD EPYC)."]}}